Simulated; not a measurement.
{"formula": "PtF4", "space_group": "P2_12_12_1", "property": "electric field gradients and quadrupole couplings", "method": {"name": "r²SCAN", "program": "dft", "known_error": "In our tests on 74 crystals, 83 quadrupole couplings of various elements lay typically 10% from the measured ones, and within 25% four times in five, though small ones can be far off."}, "notes": ["The gradients are for atoms at rest. Vzz is the tensor's principal value of largest size. A site's number counts its element's sites in the structure's order.", "Spin–orbit coupling is left out, which can move the gradients at and beside Pt. In our tests it moved some heavy elements' by next to nothing, and Bi's in Bi₂Se₃ by over half.", "The remaining notes are on the crystal's structure and ground state.", "In our tests on compounds of Rh, Ir, Pd, Pt or Au with oxygen or a halogen, the gap in r²SCAN was typically 30 to 50% narrower than HSE06's, which may itself be too wide.", "With spin–orbit coupling a gap in r²SCAN is usually too narrow, so it needn't be nearer the real one than the gap without."], "caution": "Some of these results are doubtful; see the notes after them.", "values": {"sites": {"Pt": {"Vzz_1e21_V_per_m2": null}, "F1": {"Vzz_1e21_V_per_m2": 26.9, "asymmetry": 0.21, "Vzz_axis": "towards a neighbouring Pt"}, "F2": {"Vzz_1e21_V_per_m2": 32.1, "asymmetry": 0.01, "Vzz_axis": "towards a neighbouring Pt"}, "F3": {"Vzz_1e21_V_per_m2": 32.0, "asymmetry": 0.07, "Vzz_axis": "towards a neighbouring Pt"}, "F4": {"Vzz_1e21_V_per_m2": 21.9, "asymmetry": 0.72, "Vzz_axis": "at 19° to its shortest bond (to Pt)"}}}, "structure": {"cell": {"a": 5.485, "b": 4.946, "c": 9.224}, "sites": [["Pt", "4a", 0.117, 0.0922, 0.1295], ["F", "4a", 0.0897, 0.7679, 0.5302], ["F", "4a", 0.1147, 0.7772, 0.0162], ["F", "4a", 0.1717, 0.0695, 0.7628], ["F", "4a", 0.1475, 0.4316, 0.2574]], "relaxed_in": "r²SCAN", "starting_structure": "a calculated one from the Open Quantum Materials Database"}, "ground_state": {"method": "r²SCAN", "program": "dft", "energy_above_hull_meV_per_atom": 49, "magnetic_order": "none"}, "notes_on_the_results": {"notes": ["In 10²¹ V/m², Vzz comes out as −9.36 (asymmetry 0.96) at Pt. That isn't given as a value, since it's what is left of large parts that cancel, on which our codes have disagreed.", "By Löwdin's projections, F1's p orbital along the axis of Vzz holds 1.62 electrons, and the two across it 1.97 each on average; F2's p orbital along the axis of Vzz holds 1.51 electrons, and the two across it 1.98 each on average; F3's p orbital along the axis of Vzz holds 1.51 electrons, and the two across it 1.98 each on average. These counts move charge from anions to cations, so they compare only between sites with like neighbours, and to about 0.03 electron. In our tests such counts followed large changes of a gradient, but not always those of about 10%.", "Where the asymmetry is near 1, Vzz's sign and axis say little.", "The remaining notes are on the crystal's structure and ground state.", "The crystal lies 49 meV per atom above another structure of this formula, a measured one (COD 4030430) in space group Fdd2."]}, "run_times": {"this_property": ["r²SCAN single point with electric field gradients (20 atoms, 150 k-points): 28 s on 4 vCPUs (AMD EPYC).", "r²SCAN single point (20 atoms, 150 k-points): 53 s on 4 vCPUs (AMD EPYC).", "Together these used 5.4 vCPU-minutes."]}}